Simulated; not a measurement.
{"formula": "Hg4As2O7", "space_group": "Pnma", "property": "effective masses", "method": {"name": "r²SCAN without spin–orbit coupling or phonons, as the bare bands' conductivity masses, averaged over each edge's carriers at 300 K", "program": "The DFT code and BoltzTraP2 26.3.1", "known_error": "In our tests against HSE06 with spin–orbit coupling, r²SCAN's mean masses were 8% off for the electrons of 12 semiconductors and 13% off for the holes of nine, which were mostly too light."}, "notes": ["A carrier's mass is the harmonic mean over directions.", "The distance to the next band is the least at one k-point, among the states within 0.1 eV of the edge.", "The remaining notes are on the crystal's structure and ground state.", "The gap in r²SCAN is typically 20 to 30% too narrow, by our tests."], "values": {"electron_mass_mₑ": 0.31, "electron_masses_by_direction_mₑ": {"along b": 0.2, "along a": 0.41, "along c": 0.42}, "electron_density_of_states_mass_mₑ": 0.32, "effective_density_of_conduction_states_at_300_K_per_cm3": 4.5e+18, "conduction_bottom_at": "Γ", "distance_to_the_next_conduction_band_eV": 0.3, "hole_mass_mₑ": 0.86, "hole_masses_by_direction_mₑ": {"along b": 0.51, "along c": 0.79, "along a": 3.7}, "hole_density_of_states_mass_mₑ": 1.1, "effective_density_of_valence_states_at_300_K_per_cm3": 2.7e+19, "valence_top_at": "Γ", "distance_to_the_next_valence_band_eV": 0.03}, "structure": {"cell": {"a": 9.998, "b": 12.291, "c": 7.348}, "sites": [["Hg", "8d", 0.0087, 0.0969, 0.0593], ["Hg", "8d", 0.106, 0.0482, 0.5534], ["As", "4c", 0.241, 0.25, 0.7763], ["As", "4c", 0.3057, 0.25, 0.1833], ["O", "4c", 0.0874, 0.25, 0.8655], ["O", "4c", 0.3607, 0.25, 0.9503], ["O", "4c", 0.4583, 0.25, 0.287], ["O", "8d", 0.2262, 0.6361, 0.1558], ["O", "8d", 0.2303, 0.1311, 0.217]], "relaxed_in": "r²SCAN", "starting_structure": "a measured one from the Crystallography Open Database"}, "ground_state": {"method": "r²SCAN", "program": "dft", "energy_above_hull_meV_per_atom": 9, "magnetic_order": "none"}, "run_times": {"this_property": ["r²SCAN single point with band energies, 6 runs (52 atoms, 12 k-points): from 23 s (bands at 20 k-points) to 3.7 min (bands at 320 k-points) on 16 vCPUs, summing to 12 min.", "BoltzTraP2, band interpolation and Boltzmann transport (52 atoms, 6 bands, 375 irreducible k-points): 5 s on 4 vCPUs (AMD EPYC).", "Together these used 3.2 vCPU-hours."]}}